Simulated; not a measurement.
{"formula": "Sr2MgSnO5", "space_group": "Cmc2_1", "property": "electronic permittivity and Born charges", "method": {"name": "HSE06 perturbation theory, with the ions held, on the structure from r²SCAN", "program": "dft", "known_error": "In our tests of HSE06 on 19 crystals without moments, the electronic permittivity was typically 2% from the measured one, and at worst 35% too low."}, "notes": ["The indices and the reflectance, at normal incidence, hold well below the gap and above the vibrations, and the polarisability is by Clausius and Mossotti's relation. A single permittivity is a mean over directions, and the single index and the reflectance follow from the mean electronic permittivity. The principal indices are listed lowest first, and the birefringence is their spread.", "Tensors have x along a and y in the plane of a and b, and a Born tensor is that of the atom at its site's listed position, with a row for each direction of the field. An element's sites are numbered in the structure's order.", "The structure's stability wasn't tested in HSE06.", "The values leave out spin–orbit coupling.", "The remaining notes are on the crystal's structure and ground state.", "The gap in r²SCAN is typically 20 to 30% too narrow, by our tests."], "values": {"electronic_permittivity": 3.48, "refractive_index": 1.87, "principal_refractive_indices": [1.807, 1.879, 1.907], "birefringence": 0.1, "reflectance_below_the_gap": 0.091, "electronic_polarisability_Å3_per_formula_unit": 13.4, "electronic_permittivity_tensor": [[3.64, 0, 0], [0, 3.53, 0], [0, 0, 3.27]], "born_charges_e": [{"site": "Sr1", "mean": 2.5, "tensor": [[2.31, 0, 0], [0, 2.69, 0.26], [0, 0.32, 2.51]]}, {"site": "Sr2", "mean": 2.44, "tensor": [[2.44, 0, 0], [0, 2.35, -0.07], [0, -0.11, 2.52]]}, {"site": "Mg", "mean": 1.97, "tensor": [[1.74, 0, 0], [0, 2.41, 0.12], [0, 0.1, 1.76]]}, {"site": "Sn", "mean": 3.81, "tensor": [[4.81, 0, 0], [0, 3.72, 0.15], [0, 0.06, 2.91]]}, {"site": "O1", "mean": -2.0, "tensor": [[-1.8, 0, 0], [0, -2.56, -0.1], [0, -0.1, -1.63]]}, {"site": "O2", "mean": -2.23, "tensor": [[-2.73, 0, 0], [0, -1.8, 0.14], [0, 0.03, -2.16]]}, {"site": "O3", "mean": -2.12, "tensor": [[-2.48, 0, 0], [0, -1.91, 0.05], [0, 0.03, -1.95]]}, {"site": "O4", "mean": -2.15, "tensor": [[-1.9, 0, 0], [0, -2.58, 0.01], [0, -0.1, -1.97]]}, {"site": "O5", "mean": -2.23, "tensor": [[-2.38, 0, 0], [0, -2.33, -0.23], [0, -0.22, -1.99]]}]}, "structure": {"cell": {"a": 3.326, "b": 13.493, "c": 11.055}, "sites": [["Sr", "4a", 0, 0.0913, 0], ["Sr", "4a", 0, 0.1382, 0.3762], ["Mg", "4a", 0, 0.4681, 0.2242], ["Sn", "4a", 0, 0.2161, 0.6567], ["O", "4a", 0, 0.064, 0.6375], ["O", "4a", 0, 0.2747, 0.0297], ["O", "4a", 0, 0.3069, 0.2744], ["O", "4a", 0, 0.3667, 0.6795], ["O", "4a", 0, 0.4945, 0.8922]], "relaxed_in": "r²SCAN", "starting_structure": "a calculated one from the Alexandria database"}, "ground_state": {"method": "r²SCAN", "program": "dft", "energy_above_hull_meV_per_atom": 108, "magnetic_order": "none"}, "run_times": {"this_property": ["HSE06 single point (18 atoms, 20 k-points): 10 s on 16 vCPUs (AMD EPYC).", "HSE06 DFPT permittivity and Born charges with their ground state (18 atoms, 20 k-points, further k-points of its own for the field's response): 2.8 min on 16 vCPUs (Intel Xeon).", "Together these used 47 vCPU-minutes."]}}